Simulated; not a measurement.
{"formula": "CaPtO3", "space_group": "Cmcm", "property": "the elastic constants, and the bulk, shear and Young's moduli", "method": {"name": "small strains, starting from the crystal as relaxed in vdW-DF2", "program": "VASP 6.6.1", "run_in": "vdW-DF2", "as_run": ["VASP strained the relaxed crystal, in vdW-DF2."], "in_general": "The cell is strained slightly along each independent direction, its atoms are relaxed, and the elastic constants are read from the stresses, in the ground state's own method and magnetic order. The moduli are Hill's means for a dense polycrystal at 0 K. They say how a perfect crystal gives at first, and nothing of when it yields or breaks. Our DFT code, VASP or ABINIT gives the forces and stresses, and our own scripts fit the constants to them. Outside our DFT code they also relax the atoms, and they correct VASP's stress for its cutoff."}, "notes": ["VASP strained the relaxed crystal, in vdW-DF2."], "values": {"bulk_modulus_in_GPa": 135, "shear_modulus_in_GPa": 64, "Young's_modulus_in_GPa": 166}, "structure": {"cell": {"a": 3.243, "b": 10.172, "c": 7.552}, "sites": [["Ca", "4c", 0, 0.2518, 0.25], ["Pt", "4a", 0, 0, 0], ["O", "4c", 0, 0.9141, 0.25], ["O", "8f", 0, 0.3702, 0.5479]], "relaxed_in": "vdW-DF2", "starting_structure": "a measured one from the Crystallography Open Database"}, "notes_on_the_results": {"notes": ["Elastic constants in GPa (atoms relaxed under strains of about 1%, x along a and y in the plane of a and b): C₁₁ = 292, C₁₂ = 78.5, C₁₃ = 51.3, C₂₂ = 198, C₂₃ = 99.8, C₃₃ = 269, C₄₄ = 59.2, C₅₅ = 39.1, C₆₆ = 65.9.", "A polycrystal, by Hill's mean: bulk modulus 135 GPa, shear modulus 64.2 GPa, Young's modulus 166 GPa, Poisson's ratio 0.29."]}, "run_times": {"this_calculation": ["The learned potential PET-OMat, finite-difference Hessian to precondition DFT's relaxation, 7 runs (10 atoms): 8 to 12 s each on 4 vCPUs, summing to 77 s.", "VASP, vdW-DF2 relaxation in a fixed cell for the elastic constants, 7 runs (10 atoms, 144 k-points): from 1.9 min (2 steps) to 4.7 min (3 steps) on 16 vCPUs, summing to 25 min.", "Together these used 6.8 vCPU-hours."]}}